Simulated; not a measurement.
{"formula": "Mg3Au2Ga3", "space_group": "Cmcm", "property": "Bader charges", "method": {"name": "r²SCAN, with Bader's analysis of the density", "program": "our DFT code", "known_error": "In our tests on over 100 crystals, our DFT code's and VASP's mean charges of an element differed by 0.01 e in the median, and by about 0.3 e at most, in perchlorates, where our DFT code's match a calculation with all the electrons."}, "notes": ["Sites are numbered by element in the order of the structure's list, and are given only where an element's atoms differ by 0.05 e or more.", "A Bader charge is not an oxidation state: in a salt it's usually smaller, and in an alloy it also counts how the atoms share the space.", "Our own script averages the atoms' charges, and gives any maximum of the density on a bond between two like atoms of a non-metal or metalloid to those atoms.", "Electrons between the atoms, as in an electride, count as an atom's unless the density has a maximum there.", "The values leave out spin–orbit coupling."], "values": {"mean_charges_e": {"Mg": 1.59, "Au": -1.82, "Ga": -0.37}, "charges_of_unlike_sites_e": {"Ga1": -1.11, "Ga2": 0.0}, "mean_basin_volumes_Å3": {"Mg": 6.8, "Au": 31.1, "Ga": 22.4}}, "structure": {"cell": {"a": 4.231, "b": 9.784, "c": 14.47}, "sites": [["Mg", "4c", 0, 0.1573, 0.25], ["Mg", "8f", 0, 0.4271, 0.1193], ["Au", "8f", 0, 0.2863, 0.612], ["Ga", "4c", 0, 0.8779, 0.25], ["Ga", "8f", 0, 0.1195, 0.035]], "relaxed_in": "r²SCAN", "starting_structure": "a calculated one from the Alexandria database"}, "ground_state": {"method": "r²SCAN", "program": "our DFT code", "energy_above_hull_meV_per_atom": 24, "magnetic_order": "none"}, "run_times": {"this_property": ["Our DFT code, r²SCAN single point with Bader charges (16 atoms, 324 k-points): 22 s on 16 vCPUs (AMD EPYC)."]}}